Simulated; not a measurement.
{"formula": "Ni2AsTe", "space_group": "P-6m2", "property": "relaxed structure and formation energy", "method": {"name": "r²SCAN", "program": "dft", "known_error": "On compounds other than oxides and halides in our tests, it missed measured formation enthalpies by 0.06 eV per atom and volumes by 1.6% on average. Its competing phases and elements may have used any of our builds. Put on one zero, their energies agreed within 0.13 meV per atom in nine of ten, but about one magnetic run in fifty ended in another state."}, "notes": ["A learned potential took the relaxation's first steps, and DFT finished it. No distortion of lower symmetry was looked for, except any that an order of spins or orbitals brings, so the crystal may be unstable against one.", "The values with spin–orbit coupling rest on a further run, with no atom moved. All the others leave it out.", "The hull is built from a list of measured and predicted phases of these elements, in the same method. Most of those were relaxed by a learned potential and then loosely by DFT, which in a few left the potential's cell as it was.", "In our tests the cohesive energies of 22 transition metals missed by 0.4 eV per atom on average, and a compound carries its elements' errors in proportion.", "The states at the Fermi level are averaged over about 0.1 eV.", "Our list of phases has no other structure of this formula, so none was compared."], "values": {"formation_energy_eV_per_atom": -0.187, "energy_above_hull_meV_per_atom": 87, "cohesive_energy_eV_per_atom": 3.8, "band_gap_eV": 0.0, "states_at_fermi_level_per_eV_per_atom": 0.61, "unenhanced_sommerfeld_coefficient_mJ_per_K2_per_mol_of_atoms": 1.44, "density_g_per_cm3": 8.2, "volume_Å3_per_atom": 16.19, "magnetic_order": "none", "formation_energy_with_spin_orbit_eV_per_atom": -0.182, "band_gap_with_spin_orbit_eV": 0.0, "states_at_fermi_level_with_spin_orbit_per_eV_per_atom": 0.61, "dimensions_of_bonding": 3, "is_polar": false, "nearest_neighbours_Å": {"Ni–Ni": 2.43, "Ni–As": 2.51, "Ni–Te": 2.59}, "neighbours": {"Ni": "2 Ni at 2.43 and 2.74 Å, 3 As at 2.51 Å and 3 Te at 2.59 Å [NiAs₃Te₃ octahedron, angles 83 to 99°]", "As": "6 Ni at 2.51 Å", "Te": "6 Ni at 2.59 Å"}, "lowest_mixture_of_other_formulas": [{"formula": "Ni11As8", "space_group": "P4_12_12", "share_of_atoms": 0.594, "formation_energy_eV_per_atom": -0.309, "structure_is_from": "the Materials Project"}, {"formula": "Ni3Te4", "space_group": "Fd-3m", "share_of_atoms": 0.219, "formation_energy_eV_per_atom": -0.221, "structure_is_by_analogy": true}, {"formula": "NiTe2", "space_group": "P-3m1", "share_of_atoms": 0.188, "formation_energy_eV_per_atom": -0.225, "structure_is_from": "the Materials Project"}], "energy_above_that_mixture_meV_per_atom": 87}, "structure": {"cell": {"a": 3.803, "c": 5.169}, "sites": [["Ni", "2g", 0, 0, 0.2353], ["As", "1c", "1/3", "2/3", 0], ["Te", "1f", "2/3", "1/3", 0.5]], "relaxed_in": "r²SCAN", "before_relaxation": {"source": "a calculated one from the Alexandria database", "space_group": "P-6m2", "cell": {"a": 3.841, "c": 5.181}, "sites": [["Ni", "2g", 0, 0, 0.2367], ["As", "1c", "1/3", "2/3", 0], ["Te", "1f", "2/3", "1/3", 0.5]]}}, "notes_on_the_results": {"notes": ["Through its 3 As and 3 Te, Ni shares faces with 2 Ni, edges with 6 Ni, and corners with 12 Ni (Ni–As/Te–Ni 128 to 130°).", "The formation energy is relative to ferromagnetic fcc Ni, black As (not its usual form) and trigonal Te.", "The relaxed crystal is itself among the listed phases, one built by analogy.", "No lower state came from starting with parallel or opposed spins."]}, "run_times": {"relaxation_and_ground_state": ["The learned potential PET-OMat, first guess at the structure, which DFT may not use (4 atoms): 12 s on 4 vCPUs (AMD EPYC).", "r²SCAN single point, 12 runs: from 5 s (4 atoms, 567 k-points, light settings) to 29 s (8 atoms, 432 k-points, spin-polarised, light settings) on 4 vCPUs (AMD EPYC), summing to 2.3 min.", "r²SCAN relaxation (4 atoms, 700 k-points, 5 steps): 13 s on 4 vCPUs (AMD EPYC).", "r²SCAN relaxation (4 atoms, 3,900 k-points, 6 steps): 14 s on 16 vCPUs (AMD EPYC).", "r²SCAN single point with band energies (4 atoms, 800 k-points, bands at 255 k-points): 19 s on 4 vCPUs (AMD EPYC).", "r²SCAN single point with density of states (4 atoms, 2,475 k-points): 17 s on 4 vCPUs (AMD EPYC).", "r²SCAN+SOC single point with density of states (4 atoms, 2,475 k-points): 20 s on 16 vCPUs (AMD EPYC).", "Together these used 22 vCPU-minutes."]}}